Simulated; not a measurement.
{"material": "amorphous SiO₂/largely crystalline HfO₂ with an oxide layer of 50% Eu and 50% La", "family": "dipole layers between amorphous silica and largely crystalline hafnia", "design": {"dopant": "La", "codopant": "Eu", "share": 50}, "added_cations_1e14_per_cm2": {"Eu": 3.63, "La": 3.63}, "method": "Learned potentials made this structure. NEP89 quenched the two films, and PET-MAD relaxed them, and then, with every mass set to 25 u, melted the middle of the stack at 5000 K, held it at 3200 K for 4.5 ps, cooled it to 1400 K in 9 ps and then to 100 K, and relaxed it. r²SCAN in VASP at 420 eV (PAW, Γ point, dipole correction) then relaxed it for up to 12 steps, towards 0.12 eV/Å. Atoms tagged 0 stayed where the potentials put them, and those tagged 2 moved as one body. A threshold shift is the vacuum step of a blank, which is the same stack with a layer of HfO₂, less this stack's. The learned potential is poor for open 4f shells, so it melted Y in place of Eu, and only the DFT relaxation tells the two apart. There Eu is trivalent, with its 4f electrons held in the core, so their levels are left out of the gap. Our DFT code has no PAW file of Eu, Gd or Yb with 4f in the core, so VASP calculated these cells. The undoped ones are our DFT code's.", "check_against_measurements": "This method missed its check: for six elements, differences between mean shifts were 0.32 V off, where 0.25 was allowed and predicting no change gives 0.44. That supports a large change's direction, and not its size. The other quantities are unchecked. No measured shift was compared for Eu.", "limits": "There is no silicon channel, gate metal or fixed charge, and the layer was put at the interface by hand. The potentials have no explicit long-range electrostatics. PET-MAD's energies favour large dipoles more than r²SCAN's do, so it probably exaggerates differences between layers. The slab's free faces can set its gap. The melt's height is fixed by an assumed volume for each oxide, which the added thickness mostly repeats.", "note": "This is one small glass. Its step scatters from glass to glass by 0.6 to 1.2 V, depending on the layer, so only the mean of many is a prediction. A state's shares are of its weight inside VASP's PAW spheres, and another division would give other shares.", "zero_of_the_shifts": "The blank only adds HfO₂ to HfO₂, which should shift nothing, yet its vacuum step lies 0.26 ± 0.05 V from that of the stack with no layer, for an unknown cause. So the zero of these shifts is unsure by about that much, and those from the blank were mostly more negative than the measured ones.", "threshold_shift_of_all_cells_V": {"mean": -0.536, "standard_error": 0.068, "cells": 127, "mean_from_the_stack_with_no_layer": -0.275}, "r2SCAN": {"vacuum_step_hafnia_less_silica_eV": -1.608, "slab_gap_eV": 3.892, "highest_filled_state_shares": {"O": 0.87, "Si": 0.0, "Hf": 0.01, "La": 0.05, "Eu": 0.06}, "lowest_empty_state_shares": {"O": 0.14, "Si": 0.0, "Hf": 0.86, "La": 0.0, "Eu": 0.0}, "threshold_shift_V": 0.212, "largest_force_left_eV_per_angstrom": 0.264, "dopants": {"Eu": {"effective_coordination_number": 4.95, "oxygen_bond_angstrom": 2.283, "share_of_its_oxygens_on_Si": 0.47, "share_of_its_oxygens_on_Hf": 0.53}, "La": {"effective_coordination_number": 5.06, "oxygen_bond_angstrom": 2.401, "share_of_its_oxygens_on_Si": 0.44, "share_of_its_oxygens_on_Hf": 0.5}}, "Si_O_Si_bridges": 39, "oxygens_on_one_Si": 18, "O_O_bonds": 0}, "structure_from_the_learned_potentials": {"cell_angstrom": [10.5, 10.5, 29.0], "elements": "O O Si O Si O O O O O Si Si O O O O O O O Si O O Si O O O O O Si O O O O Si O Si O Si O O Si O O O Si O O O Si O Si Si Si Si Si O O O O O O O O O Si Si Si Si O Si O Si O O O Hf O O O O O O O Hf Hf O O O O O Hf Hf O O O O O O Hf Hf O O Hf O Hf O O Hf Hf O Hf Hf O O Hf O Hf O O Hf O O O O O O Hf O Hf O O Hf O O O Hf O Hf Hf O O Hf Hf O O O La La O O O La O O O O Eu O La Eu Eu O O Eu", "tags": "11101100100001111100010011001010101110101001101101000000001100000111111121221212111222211121221111211111122112211222122221212222112211121122211211111111111111111111", "positions_angstrom": [[5.68, 8.039, 18.141], [0.02, 4.16, 9.572], [2.044, 0.653, 9.338], [2.556, 7.418, 8.542], [1.071, 7.473, 17.89], [0.268, 5.521, 20.367], [2.048, 0.667, 7.715], [3.734, 3.728, 5.781], [1.477, 9.622, 9.7], [0.396, 8.59, 7.497], [4.088, 7.032, 8.192], [5.14, 9.681, 6.662], [4.251, 5.845, 7.104], [7.052, 6.341, 16.463], [8.203, 1.881, 13.485], [7.578, 4.093, 12.086], [0.392, 7.316, 9.905], [0.158, 8.032, 12.482], [7.866, 5.01, 7.392], [4.957, 4.532, 6.466], [5.914, 10.472, 7.864], [8.147, 0.047, 9.241], [1.022, 4.642, 8.355], [4.654, 8.32, 7.402], [6.293, 1.786, 10.185], [6.406, 8.742, 9.962], [7.579, 8.41, 7.693], [7.849, 2.363, 8.132], [0.403, 4.794, 13.269], [9.134, 9.117, 5.62], [0.888, 5.624, 11.935], [1.551, 3.405, 7.443], [7.133, 4.551, 9.683], [1.189, 8.236, 8.845], [10.06, 3.508, 12.664], [10.413, 6.831, 11.386], [4.425, 8.248, 11.637], [7.139, 3.821, 8.212], [6.437, 6.444, 11.448], [9.204, 5.132, 5.249], [1.354, 3.41, 10.37], [6.347, 9.361, 5.587], [3.873, 10.435, 5.989], [2.322, 4.482, 9.458], [4.112, 7.504, 15.065], [7.524, 7.031, 5.506], [2.78, 7.907, 14.223], [1.093, 1.873, 9.812], [2.306, 0.413, 6.131], [3.385, 0.753, 10.218], [7.704, 5.474, 5.844], [7.001, 9.549, 8.687], [0.225, 5.644, 5.637], [2.143, 3.384, 5.901], [7.676, 8.526, 6.068], [5.615, 3.677, 7.683], [6.231, 4.824, 5.437], [2.024, 1.841, 5.398], [4.861, 6.667, 9.523], [8.794, 2.092, 10.816], [0.423, 7.21, 5.181], [0.58, 5.734, 7.231], [1.295, 9.807, 5.466], [1.266, 4.502, 5.072], [0.193, 8.676, 5.906], [5.534, 7.584, 10.709], [7.557, 5.343, 11.054], [7.777, 1.585, 9.634], [8.941, 6.195, 11.139], [8.619, 2.848, 12.257], [2.256, 3.169, 11.693], [6.178, 5.456, 15.344], [9.084, 6.84, 22.093], [7.402, 4.603, 14.692], [7.334, 9.593, 23.867], [5.587, 8.304, 23.487], [3.837, 0.354, 20.2], [2.088, 4.32, 21.903], [3.792, 8.322, 19.876], [3.838, 1.91, 23.925], [0.133, 2.123, 16.541], [1.438, 4.194, 14.317], [0.366, 8.232, 19.187], [9.09, 3.061, 23.491], [0.336, 0.476, 22.392], [5.592, 4.312, 21.906], [0.34, 1.91, 23.92], [3.502, 3.267, 19.276], [7.39, 0.138, 20.078], [8.82, 2.43, 19.15], [9.085, 8.305, 23.485], [8.978, 9.265, 19.585], [3.831, 9.594, 23.861], [7.335, 7.152, 23.913], [0.271, 7.113, 16.557], [2.116, 0.638, 18.241], [3.83, 5.595, 20.268], [7.33, 8.021, 20.156], [7.336, 5.721, 22.387], [7.396, 1.304, 18.036], [5.907, 2.587, 18.76], [2.62, 0.477, 13.747], [5.658, 9.339, 19.78], [8.327, 8.284, 17.907], [2.158, 9.633, 19.692], [3.833, 7.154, 23.913], [3.836, 4.35, 23.859], [2.017, 4.637, 19.813], [0.183, 1.536, 18.414], [0.332, 9.595, 23.857], [3.834, 5.723, 22.387], [7.321, 6.628, 18.551], [7.322, 5.142, 20.211], [7.34, 1.908, 23.928], [3.836, 0.476, 22.399], [0.338, 4.351, 23.854], [3.978, 6.917, 18.357], [5.59, 9.563, 21.908], [2.087, 6.843, 22.089], [5.59, 3.058, 23.493], [2.089, 1.59, 22.105], [7.879, 2.675, 16.628], [5.586, 6.836, 22.097], [0.346, 0.18, 20.199], [2.083, 9.566, 21.903], [9.088, 4.315, 21.903], [2.089, 3.062, 23.489], [5.589, 1.587, 22.112], [4.061, 1.547, 18.29], [1.938, 6.14, 18.42], [9.087, 1.591, 22.107], [7.338, 0.473, 22.4], [0.662, 3.3, 19.247], [5.544, 0.149, 18.213], [0.679, 9.629, 15.181], [2.085, 8.306, 23.482], [2.335, 8.557, 17.746], [5.382, 4.187, 19.803], [0.335, 5.725, 22.381], [7.34, 4.349, 23.861], [9.08, 9.566, 21.906], [9.242, 4.241, 19.811], [10.393, 7.872, 14.641], [0.336, 7.155, 23.909], [4.704, 8.995, 15.478], [9.214, 0.164, 18.028], [6.197, 2.448, 14.862], [9.287, 4.455, 16.072], [8.949, 5.372, 18.218], [5.446, 6.703, 14.489], [8.665, 8.7, 14.824], [9.339, 0.609, 15.241], [5.506, 5.531, 18.401], [5.11, 4.3, 15.681], [9.997, 5.845, 14.141], [3.834, 1.572, 16.298], [6.852, 8.661, 16.117], [3.741, 6.711, 16.42], [2.551, 9.254, 12.234], [2.766, 10.11, 15.772], [2.838, 2.627, 13.873], [7.202, 0.313, 16.161], [4.744, 2.57, 12.936], [4.474, 2.554, 10.843]]}, "structure_after_r2SCAN": {"cell_angstrom": [10.5, 10.5, 29.0], "elements": "O O Si O Si O O O O O Si Si O O O O O O O Si O O Si O O O O O Si O O O O Si O Si O Si O O Si O O O Si O O O Si O Si Si Si Si Si O O O O O O O O O Si Si Si Si O Si O Si O O O Hf O O O O O O O Hf Hf O O O O O Hf Hf O O O O O O Hf Hf O O Hf O Hf O O Hf Hf O Hf Hf O O Hf O Hf O O Hf O O O O O O Hf O Hf O O Hf O O O Hf O Hf Hf O O Hf Hf O O O La La O O O La O O O O Eu O La Eu Eu O O Eu", "tags": "11101100100001111100010011001010101110101001101101000000001100000111111121221212111222211121221111211111122112211222122221212222112211121122211211111111111111111111", "positions_angstrom": [[5.213, 7.923, 17.849], [-0.013, 4.166, 9.548], [1.995, 0.661, 9.324], [2.556, 7.418, 8.542], [0.619, 7.359, 17.638], [-0.198, 5.405, 20.055], [2.048, 0.667, 7.715], [3.734, 3.728, 5.781], [1.431, 9.628, 9.697], [0.396, 8.59, 7.497], [4.088, 7.032, 8.192], [5.14, 9.681, 6.662], [4.251, 5.845, 7.104], [6.509, 6.182, 16.177], [8.024, 1.863, 13.343], [7.541, 4.114, 12.003], [0.4, 7.273, 9.844], [-0.078, 8.055, 12.324], [7.866, 5.01, 7.392], [4.957, 4.532, 6.466], [5.914, 10.472, 7.864], [8.149, 0.036, 9.244], [1.022, 4.642, 8.355], [4.654, 8.32, 7.402], [6.273, 1.784, 10.169], [6.378, 8.76, 9.959], [7.579, 8.41, 7.693], [7.849, 2.363, 8.132], [0.229, 4.797, 13.199], [9.134, 9.117, 5.62], [0.76, 5.622, 11.89], [1.551, 3.405, 7.443], [7.003, 4.576, 9.652], [1.189, 8.236, 8.845], [9.96, 3.456, 12.644], [10.304, 6.815, 11.276], [4.392, 8.304, 11.653], [7.139, 3.821, 8.212], [6.401, 6.488, 11.47], [9.204, 5.132, 5.249], [1.284, 3.415, 10.384], [6.347, 9.361, 5.587], [3.873, 10.435, 5.989], [2.302, 4.461, 9.473], [3.614, 7.35, 14.76], [7.524, 7.031, 5.506], [2.252, 7.724, 13.959], [1.049, 1.876, 9.808], [2.306, 0.413, 6.131], [3.348, 0.751, 10.176], [7.704, 5.474, 5.844], [7.001, 9.549, 8.687], [0.225, 5.644, 5.637], [2.143, 3.384, 5.901], [7.676, 8.526, 6.068], [5.615, 3.677, 7.683], [6.231, 4.824, 5.437], [2.024, 1.841, 5.398], [4.837, 6.687, 9.543], [8.789, 2.096, 10.747], [0.423, 7.21, 5.181], [0.58, 5.734, 7.231], [1.295, 9.807, 5.466], [1.266, 4.502, 5.072], [0.193, 8.676, 5.906], [5.493, 7.624, 10.724], [7.472, 5.372, 10.994], [7.749, 1.569, 9.607], [8.861, 6.189, 10.923], [8.533, 2.844, 12.164], [2.105, 3.224, 11.745], [5.655, 5.288, 15.04], [8.615, 6.716, 21.767], [6.931, 4.464, 14.455], [6.865, 9.469, 23.541], [5.118, 8.18, 23.161], [3.368, 0.244, 19.925], [1.62, 4.196, 21.577], [3.344, 8.224, 19.593], [3.369, 1.786, 23.6], [-0.26, 2.016, 16.31], [1.177, 4.276, 14.359], [-0.102, 8.126, 18.922], [8.622, 2.937, 23.165], [-0.133, 0.352, 22.066], [5.123, 4.188, 21.58], [-0.129, 1.786, 23.594], [3.055, 3.168, 19.045], [6.93, 0.013, 19.762], [8.384, 2.298, 18.906], [8.616, 8.181, 23.159], [8.509, 9.133, 19.265], [3.362, 9.47, 23.535], [6.866, 7.028, 23.588], [-0.16, 7.003, 16.302], [1.682, 0.523, 17.977], [3.363, 5.494, 19.964], [6.868, 7.906, 19.836], [6.867, 5.597, 22.061], [6.947, 1.189, 17.776], [5.463, 2.468, 18.523], [2.385, 0.514, 13.642], [5.203, 9.212, 19.469], [7.876, 8.148, 17.597], [1.703, 9.514, 19.402], [3.364, 7.03, 23.587], [3.367, 4.225, 23.533], [1.554, 4.527, 19.512], [-0.264, 1.434, 18.169], [-0.137, 9.471, 23.532], [3.366, 5.599, 22.061], [6.84, 6.505, 18.23], [6.856, 5.048, 19.902], [6.871, 1.784, 23.602], [3.368, 0.352, 22.073], [-0.131, 4.227, 23.528], [3.526, 6.812, 18.083], [5.121, 9.439, 21.582], [1.618, 6.718, 21.763], [5.122, 2.934, 23.168], [1.62, 1.466, 21.779], [7.464, 2.581, 16.427], [5.117, 6.712, 21.771], [-0.095, 0.078, 19.903], [1.615, 9.442, 21.577], [8.619, 4.191, 21.578], [1.62, 2.938, 23.163], [5.12, 1.463, 21.786], [3.624, 1.465, 18.096], [1.486, 6.029, 18.149], [8.618, 1.467, 21.781], [6.869, 0.349, 22.074], [0.194, 3.228, 18.913], [5.064, 0.035, 17.934], [0.325, 9.576, 15.022], [1.616, 8.182, 23.156], [1.89, 8.432, 17.51], [4.924, 4.089, 19.502], [-0.134, 5.601, 22.055], [6.872, 4.225, 23.536], [8.611, 9.442, 21.58], [8.782, 4.13, 19.498], [10.128, 7.818, 14.397], [-0.132, 7.031, 23.583], [4.243, 8.846, 15.105], [8.773, 0.061, 17.746], [5.947, 2.248, 14.582], [8.854, 4.367, 15.772], [8.472, 5.253, 17.912], [4.932, 6.524, 14.172], [8.366, 8.604, 14.537], [9.0, 0.471, 15.046], [5.028, 5.413, 18.101], [4.559, 4.109, 15.244], [9.662, 5.811, 13.921], [3.431, 1.586, 16.135], [6.444, 8.5, 15.713], [3.298, 6.6, 16.154], [2.464, 9.342, 12.12], [2.389, 10.071, 15.647], [2.743, 2.758, 14.02], [6.763, 0.202, 15.912], [4.579, 2.485, 12.772], [4.386, 2.656, 10.69]]}, "run_times": ["melt and quench of 2 cells with the learned potential PET-MAD, 64 runs (164 atoms): 2,066 to 4,894 s each on 4 vCPUs (AMD EPYC, Intel Xeon).", "r²SCAN relaxation in VASP, 127 runs (164 atoms): 2,316 to 6,812 s each on 16 vCPUs (AMD EPYC, Intel Xeon).", "HSE06 single point in VASP, 4 runs (164 atoms): 1,960 to 2,099 s each on 16 vCPUs (AMD EPYC)."]}